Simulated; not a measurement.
{"formula": "SrBi4Cu3O12", "space_group": "Im-3", "property": "altermagnetism and spin splitting", "method": {"name": "r²SCAN+U (U = 3 eV on Cu)", "program": "dft", "known_error": "Its classing of a given order agreed with a second analysis for all 137 antiferromagnets in our tests, so it is as sure as the calculated order and structure."}, "notes": ["These values belong to the calculated collinear order, which may well not be the real one, and another order would have others.", "In the calculated order, spins are opposed in all of the Cu–Cu pairs at 4.06 Å and in none at 5.74 Å. The real crystal's pattern can be another.", "The values leave out spin–orbit coupling.", "The remaining notes are on the crystal's structure and ground state.", "r²SCAN+U can choose the wrong magnetic order, or give one to a crystal that really has none."], "caution": "The crystal's structure or ground state is in some doubt; see the notes after the results.", "structure": {"cell": {"a": 8.111}, "sites": [["Sr", "2a", 0, 0, 0], ["Bi", "8c", 0.25, 0.25, 0.25], ["Cu", "6b", 0, 0.5, 0.5], ["O", "24g", 0, 0.1602, 0.3165]], "relaxed_in": "r²SCAN+U (U = 3 eV on Cu)", "starting_structure": "a calculated one from the Alexandria database"}, "values": {"is_altermagnet": false, "largest_spin_moment_within_a_sphere_μB": 0.62}, "ground_state": {"method": "r²SCAN+U", "program": "dft", "energy_above_hull_meV_per_atom": 76, "magnetic_order": "antiferromagnetic"}, "notes_on_the_results": {"notes": ["It isn't an altermagnet, since a translation takes one spin's atoms to the other's, which makes the two spins' bands the same at every k-point. None of the orders that were searched is one.", "The remaining notes are on the crystal's structure and ground state.", "The crystal comes out as a metal with its U, which suits insulators: a U favours moments, and an order of charges or orbitals that would open a gap can be missed."]}}